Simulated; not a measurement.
{"formula": "CuAl0.25Fe0.75S2", "space_group": "I-42d", "property": "random alloy", "of": {"alloy": "CuAl1-xFexS2", "x": 0.75}, "method": {"name": "r²SCAN on a special quasirandom cell of 64 atoms, at 0 K and without the entropy of mixing; the gap is HSE06's without spin–orbit coupling, from that cell's highest filled level to its lowest empty one", "program": "The DFT code, and icet 4.0 for the arrangement", "known_error": "In our tests on 44 magnetic insulators of 3d metals, HSE06 missed the measured gap, mostly an edge of absorption, by 0.7 eV on average, and was usually too wide."}, "notes": ["Those differ slightly, which adds to the error of any difference between the runs, and can by itself fail a check.", "The gap is that of one small arrangement, whose outermost levels may lie on a few atoms, so it can differ in a larger cell.", "Without a U, r²SCAN's gap in a compound with moments on an open d shell can be several times too narrow, or missing.", "HSE06 can hold up the moments of an open d shell, and open a false gap in a compound that is really a metal, or make a real gap far too wide.", "r²SCAN can choose the wrong magnetic order for an end member, or give one to a crystal that really has none.", "The cell holds only 4 Al atoms, so it is a rough stand-in for a random alloy.", "The distances are means over each shared site's 4 nearest atoms."], "values": {"band_gap_eV": 1.68, "mixing_energy_meV_per_atom": 5.2, "interaction_parameter_eV_per_shared_site": 0.111, "formation_energy_eV_per_atom": -0.642, "net_spin_moment_μB_per_atom": 0.0, "mean_sizes_of_spin_moments_in_atomic_spheres_μB": {"Fe": 3.39}, "density_g_per_cm3": 4.03, "volume_Å3_per_atom": 18.15, "volume_above_vegards_law_percent": 0.3, "mean_nearest_neighbour_distances_Å": {"Al–S": 2.26, "Fe–S": 2.26}}, "structure": {"cell": {"a": 5.272, "c": 10.447}, "sites": [["Cu", "4a", 0, 0, 0], [{"Al": 0.25, "Fe": 0.75}, "4b", 0, 0, 0.5], ["S", "8d", 0.2544, 0.25, 0.125]], "relaxed_in": "r²SCAN", "starting_structure": "one between the relaxed CuAlS2 and CuFeS2, both begun in the structure of CuAlS2, which is a measured one from the Crystallography Open Database"}, "ground_state": {"method": "r²SCAN", "program": "dft", "energy_above_hull_meV_per_atom": 5}, "notes_on_the_results": {"notes": ["The cell's spins were started in the antiferromagnetic order that was found for CuFeS2. No other start was tried, so a lower state may exist, and a real alloy's spins may be disordered. The mixing energy is taken from each end member's own lowest state, which for CuAlS2 has no moments.", "The search for the arrangement kept half of the Fe atoms on the sites of each direction of spin, as a random alloy has them on average.", "The structure is the supercell's average, in CuAlS2's symmetry, and the atoms lie up to 0.05 Å from its sites. A learned potential took the relaxation's first steps, and DFT finished it.", "The formation energy is relative to fcc Cu, fcc Al, ferromagnetic bcc Fe and orthorhombic S₈."]}, "run_times": {"this_property": ["r²SCAN single point, 2 runs (8 atoms): 9 s (75 k-points, spin-polarised) and 10 s (245 k-points) on 4 vCPUs (AMD EPYC).", "r²SCAN single point (64 atoms, 36 k-points, spin-polarised): 25 min on 16 vCPUs (Intel Xeon).", "r²SCAN relaxation (8 atoms, 75 k-points, 4 steps): 9 s on 4 vCPUs (AMD EPYC).", "r²SCAN relaxation (64 atoms, 16 k-points, spin-polarised, 4 steps): 7.7 min on 16 vCPUs (Intel Xeon).", "r²SCAN single point with band energies, 2 runs (8 atoms, 75 k-points): 6 s (bands at 11 k-points) and 11 s (bands at 61 k-points) on 4 vCPUs (AMD EPYC).", "r²SCAN single point with band energies, 2 runs (64 atoms, 36 k-points, spin-polarised): 11 min (bands at 78 k-points) and 14 min (bands at 7 k-points) on 16 vCPUs (Intel Xeon).", "The learned potential PET-OMat, first guess at the structure, which DFT may not use (8 atoms): 13 s on 4 vCPUs (AMD EPYC).", "r²SCAN single point (8 atoms, 75 k-points, spin-polarised): 40 s on 4 vCPUs (Intel Xeon).", "r²SCAN relaxation, 4 runs (spin-polarised): from 14 s (8 atoms, 147 k-points, 5 steps) to 26 s (16 atoms, 60 k-points, 5 steps) on 16 vCPUs (Intel Xeon), summing to 87 s.", "r²SCAN single point, 12 runs (8 atoms): from 10 s (245 k-points, light settings) to 44 s (600 k-points, spin-polarised) on 4 vCPUs (Intel Xeon), summing to 4.8 min.", "r²SCAN single point, 4 runs (16 atoms, 128 k-points, spin-polarised, light settings): 16 to 28 s each on 16 vCPUs (Intel Xeon), summing to 86 s.", "r²SCAN single point with band energies (8 atoms, 245 k-points, bands at 127 k-points, spin-polarised): 26 s on 16 vCPUs (Intel Xeon).", "r²SCAN single point with band energies (8 atoms, 245 k-points, bands at 8 k-points, spin-polarised): 40 s on 4 vCPUs (Intel Xeon).", "The learned potential PET-OMat, relaxations of the shaken end members, with the choice of their supercell (64 atoms): 25 s on 4 vCPUs (AMD EPYC).", "icet and the learned potential PET-OMat, search for a special quasirandom structure, and its relaxation to start DFT from, 2 runs (64 atoms): 24 to 34 s each on 4 vCPUs (AMD EPYC).", "HSE06 single point with band energies (64 atoms, 4 k-points, bands at 1 k-point, spin-polarised): 4.3 min on 32 vCPUs (Intel Xeon).", "Together these used 19 vCPU-hours.", "Its runs, timed or not, include those on its pure end members."]}}